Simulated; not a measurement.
{"what": "The least recoil energy that knocks HfF off a surface, as in sputtering and in the ion step of plasma atomic layer etching", "surface": "bare amorphous HfO₂, then modified (O replaced by 2 F: 6 in the cell, or 5.0 per nm²)", "kick": "It's given to the group HfF, led by its Hf, with ligands that it shared with its neighbours, along the outward normal. All its atoms get the same velocity, whereas a real collision usually hits one. Of a recoil of the Hf alone, only 90% would be the motion of the group as a whole, so its threshold could be quite different.", "series": "Other records change the material, its ending, the modifier, its coverage, the kicked atoms or the angle.", "method": "Born–Oppenheimer molecular dynamics in plane-wave PAW DFT, with r²SCAN in VASP, a cutoff of 400 eV and no dipole correction. It has Γ alone, Gaussian smearing of 0.08 eV, whose free energy it follows, and the PAW files F, H, Hf_pv and O.", "search": "The kicked atoms are given one common velocity, and the rest start still, at 0 K. Velocity Verlet moves them on VASP's forces, with no thermostat and a time step that keeps each move under about 0.1 Å. As bonds stretch, the electrons are solved again from spin-polarised starts, and a lower state is taken. A trial near the threshold then goes back to about where that state became the lower. The energy that it still gains is added to the outward motion of the kicked atoms and their ligands. A trial ends once the leading atom has turned back, or has come clear, with whatever it carries, by 2.5 Å more than the covalent radii's sum and at least 4 Å, or by 0.8 Å less once it's over the whole slab and pulled by under 0.2 eV/Å. One that does neither in 1.6 ps or 700 steps, or that nears the slab's next image, counts as not leaving. One that is clear counts as leaving if it has energy to spare. That is its kinetic energy along the normal, less the binding that remains and the numerical drift of the total energy, of which a hot molecule, or one with atoms that weren't kicked, is charged only its rise's share. The binding comes from the slab and the fragment calculated apart, each neutral and as it stands. Kicks are tried until one that takes it off and one that doesn't lie within 6%. That assumes that a stronger kick never does less, which can fail where the atom runs into others or can take them with it. Where that seemed likely, a weaker kick was tried too.", "limits": "This is one site and one direction, and counts only the first flight. What leaves is taken to be neutral, and the electrons stay in their lowest state that was found. Their total spin is free to change, which a real flight may be too quick for, and would then cost more. There are no vibrations, which would spread the threshold, and no spin–orbit coupling, which would lower it for a heavy open-shell atom. It isn't the ion energy at which sputtering begins, since an ion passes on only part of its energy, and that has to be turned outwards.", "check_against_measurements": "Three thresholds in r²SCAN were checked against electron-beam damage. A threshold's largest part is the energy to free an atom, which was checked by 24 elements' cohesive energies, without zero-point or spin–orbit terms. In r²SCAN those are a mean of 0.36 eV (6%) off, and the differences between elements 0.51 eV (25%), of which 94% have the right sign. The three thresholds meet the marks that were set beforehand, and those differences miss theirs, of 20%. Neither check has a surface of this sort, so it's unchecked.", "slab": "Hf₂₈F₁₂H₆O₅₃, over 119 Å². The slab was cut from a glass that the learned potential PET-MAD-S 1.6 quenched from the melt, and that r²SCAN+rVV10 relaxed to zero stress. Its lower part is held, and carries three split water molecules. That potential placed the water, and annealed the slab, and r²SCAN+rVV10 then chose among several forms. Of the surface before its modification: This is one patch of 1.2 nm² of one glass, whose sites differ from each other and from other patches'. The modified layer is the lowest, in r²SCAN+rVV10 in our DFT code, of those that learned potentials proposed after 11,725 trial structures. A plasma leaves a layer that is less ordered, and often thicker. Its lattice is r²SCAN+rVV10's, from our DFT code. Its free atoms were relaxed in r²SCAN in VASP, to a largest force of 0.04 eV/Å.", "threshold_in_r²SCAN": {"eV": 20.0, "between_eV": [19.66, 20.3], "found": "as the middle of those two kicks, to within 1.6%", "the_Hf_leaves_just_above_it_as": "HfF₂O"}, "the_kicked_atoms": {"about": "In r²SCAN, before the kick. Bonds are judged by distance, up to 1.25 times the covalent radii's sum, but none is counted between a compound's cations, and only one for an H on a non-metal. Bader's charges scatter by about 0.1 e between like atoms.", "kicked_mass_Da": 197.5, "depth_of_the_Hf_under_the_highest_atom_Å": 3.58, "bonds_to_the_rest_Å": {"Hf–O": [2.0, 2.07, 2.12, 2.16], "Hf–F": [2.17, 2.24], "F–Hf": [2.1]}, "bonds_within_the_group_Å": {"Hf–F": [2.18]}, "in_the_way": "Going straight, a kicked Hf would pass 3.11 Å from Hf 78. They're 3.54 Å apart at rest, and their covalent radii sum to 3.50. So it probably has to squeeze past, and the threshold may not be a measure of its bonds alone.", "Bader_charges_e": {"the_kicked_Hf": 2.69, "the_whole_group": 1.95, "mean_of_the_atoms_that_hold_it": {"F": -0.74, "Hf": 2.8, "O": -1.29}}, "the_slab's_gap_on_these_k_points_eV": 4.44}, "frozen_removal_energy": {"about": "The energy to take the kicked atoms far away with every atom frozen, theirs and the slab's, as single points on the r²SCAN structure. The slab and the free atoms are each neutral, and each the lowest that a few starting spins led to. The other methods start from r²SCAN's electronic states, and only rVV10 has long-range dispersion. Nothing relaxes, so it's more than a desorption energy.", "eV": {"r²SCAN": 22.3, "r²SCAN+rVV10": 22.69, "PBEsol": 22.03, "RPBE": 19.4, "HSE06": 22.18}, "the_methods": "agree that it costs energy", "spread_eV": 3.29, "spread_%_of_r²SCAN's": 14.8, "moments_in_r²SCAN_μB": {"free HfF": 1, "the slab that is left": 3.0}}, "trials_in_r²SCAN": [{"kick_eV": 14.75, "outcome": "the Hf turned back", "after_fs": 372, "steps_calculated": 133, "highest_rise_of_the_group's_centre_Å": 2.65, "drift_of_the_total_energy_%_of_the_kick": 5.9}, {"kick_eV": 19.04, "outcome": "the Hf turned back", "after_fs": 298, "steps_calculated": 111, "highest_rise_of_the_group's_centre_Å": 3.84, "drift_of_the_total_energy_%_of_the_kick": 3.4}, {"kick_eV": 19.66, "outcome": "the Hf turned back", "after_fs": 520, "steps_calculated": 195, "highest_rise_of_the_group's_centre_Å": 4.47, "drift_of_the_total_energy_%_of_the_kick": 6.6}, {"kick_eV": 20.3, "outcome": "HfF₂O leaves", "after_fs": 502, "steps_calculated": 183, "highest_rise_of_the_group's_centre_Å": 6.7, "binding_that_remains_eV": 0.15, "spare_eV": 0.28, "drift_of_the_total_energy_%_of_the_kick": 4.5}, {"kick_eV": 21.64, "outcome": "HfF₂O leaves", "after_fs": 261, "steps_calculated": 102, "highest_rise_of_the_group's_centre_Å": 5.63, "binding_that_remains_eV": 0.14, "spare_eV": 2.23, "drift_of_the_total_energy_%_of_the_kick": 3.2}, {"kick_eV": 24.59, "outcome": "HfF₂O leaves", "after_fs": 247, "steps_calculated": 106, "highest_rise_of_the_group's_centre_Å": 6.64, "kinetic_energy_along_the_normal_eV": 5.7, "binding_that_remains_eV": 0.03, "spare_eV": 5.18, "drift_of_the_total_energy_%_of_the_kick": 2.9}, {"kick_eV": 31.52, "outcome": "HfF₂O leaves", "after_fs": 217, "steps_calculated": 111, "highest_rise_of_the_group's_centre_Å": 7.37, "kinetic_energy_along_the_normal_eV": 9.13, "binding_that_remains_eV": 0.23, "spare_eV": 8.36, "drift_of_the_total_energy_%_of_the_kick": 2.3}], "the_slowest_flight_that_left": {"about": "In r²SCAN, after the kick of 20.3 eV. The rise, the kinetic energy and the pull are along the normal, for the centre of mass of the kicked atoms with any ligands that hung on them, less any that have broken away. Their moment is that within the PAW spheres, which hold only part of it.", "columns": ["fs", "rise_Å", "kinetic_energy_eV", "the_cell's_potential_energy_eV", "pull_back_eV_per_Å", "moment_μB"], "rows": [[13.35, 0.58, 17.24, 2.84, 8.57, 0.0], [24.56, 1.01, 13.26, 5.6, 9.4, 0.0], [39.97, 1.51, 8.84, 7.97, 7.99, 0.0], [61.37, 2.06, 5.31, 9.89, 4.06, 0.0], [83.73, 2.53, 3.91, 11.09, 3.13, 0.0], [111.94, 3.02, 2.5, 12.15, 1.78, 0.0], [146.64, 3.5, 1.49, 13.08, 1.6, 0.0], [191.2, 4.01, 1.3, 13.31, 0.89, 0.0], [241.48, 4.5, 0.74, 14.14, 0.49, 0.0], [303.89, 5.01, 0.75, 14.14, -0.69, 0.0], [357.91, 5.5, 1.05, 14.43, 1.76, 0.0], [418.59, 6.02, 0.68, 14.11, 2.37, 0.0], [478.57, 6.51, 0.69, 13.75, 0.95, 0.0]], "hardest_pull_eV_per_Å": 9.43, "at_a_rise_of_Å": 0.84, "as_HfF₂O_comes_clear": {"angle_from_the_normal_deg": 57, "kinetic_energy_of_its_sideways_motion_eV": 1.9, "kinetic_energy_of_its_rotation_and_vibration_eV": 1.32, "kinetic_energy_of_the_slab_eV": 3.76, "largest_move_of_an_atom_of_the_slab_Å": 4.46}}, "tests_of_the_method": {"The frozen removal energy in r²SCAN on a shifted 2×2 mesh": {"eV": 22.29, "difference_eV": -0.01, "difference_%": 0.0}}, "structure": {"about": "In Å, with atoms counted from 0.", "cell": [[11.045, 0.0, 0.0], [-0.301, 10.819, 0.0], [0.0, 0.0, 26.9]], "symbols": ["O", "O", "O", "Hf", "Hf", "O", "O", "O", "Hf", "O", "Hf", "Hf", "O", "O", "O", "O", "O", "Hf", "O", "Hf", "Hf", "O", "O", "O", "O", "O", "O", "Hf", "O", "O", "Hf", "O", "Hf", "Hf", "O", "Hf", "O", "O", "O", "Hf", "O", "H", "H", "O", "H", "H", "O", "H", "H", "O", "Hf", "O", "O", "O", "O", "O", "Hf", "Hf", "O", "O", "Hf", "O", "O", "Hf", "O", "O", "O", "Hf", "O", "Hf", "O", "Hf", "O", "O", "O", "Hf", "Hf", "Hf", "Hf", "O", "O", "Hf", "O", "Hf", "O", "O", "F", "O", "F", "F", "F", "F", "F", "F", "F", "F", "F", "F", "F"], "positions": [[4.261, 1.958, 4.916], [9.528, 8.735, 4.066], [10.165, 4.413, 4.75], [1.026, 4.792, 4.981], [-0.088, 9.996, 4.558], [4.146, 7.474, 2.655], [6.901, 8.256, 4.61], [1.971, 3.436, 3.627], [3.057, 7.979, 4.209], [5.046, 4.194, 6.951], [2.333, 1.742, 4.914], [5.618, 2.347, 6.356], [9.872, 0.572, 5.287], [7.57, 2.533, 5.751], [1.544, 9.102, 3.87], [0.983, 5.385, 6.872], [2.018, 6.307, 4.3], [8.725, 8.243, 5.782], [9.403, 6.454, 6.39], [8.717, 4.309, 6.109], [5.617, 9.168, 6.042], [10.53, 9.066, 6.431], [4.279, 2.08, 8.061], [5.564, 0.263, 6.567], [1.72, 0.124, 5.932], [3.958, 7.954, 6.117], [6.887, 7.56, 6.973], [8.797, 1.012, 6.78], [7.66, 9.826, 6.836], [9.74, 2.813, 7.216], [-0.152, 6.857, 7.828], [7.726, 4.499, 7.956], [0.732, 10.249, 7.7], [0.517, 3.438, 7.92], [1.548, 3.061, 6.13], [6.206, 5.764, 7.69], [1.466, 8.172, 7.661], [6.846, 1.814, 8.203], [5.192, 9.052, 8.168], [3.387, 7.977, 8.179], [6.962, 5.309, 5.578], [6.879, 6.044, 4.958], [6.892, 8.544, 3.691], [1.034, 0.885, 3.479], [0.503, 1.544, 3.021], [2.618, 3.776, 3.006], [4.565, 9.685, 4.312], [4.377, 10.627, 4.22], [3.936, 6.808, 2.0], [4.213, 6.147, 8.339], [4.008, 3.966, 8.769], [9.415, 8.119, 8.779], [10.0, 0.192, 8.218], [10.314, 5.028, 8.634], [5.753, 4.249, 9.735], [2.781, 10.189, 8.617], [5.23, 0.329, 8.645], [7.356, 8.709, 8.803], [1.003, 1.499, 8.39], [3.792, 2.802, 10.513], [7.507, 3.174, 9.561], [-0.052, 3.105, 10.288], [0.405, 6.842, 9.924], [5.169, 3.362, 11.845], [6.905, 6.78, 9.384], [0.418, 9.88, 9.716], [6.626, 10.45, 9.628], [10.736, 1.031, 9.982], [8.325, 4.699, 10.774], [10.311, 5.112, 10.616], [8.823, 1.74, 10.211], [2.192, 10.055, 10.701], [2.035, 4.033, 9.165], [6.515, 2.111, 11.108], [2.943, 8.096, 10.188], [10.081, 8.553, 10.732], [7.415, 6.586, 11.303], [7.566, 11.162, 11.36], [5.242, -2.355, 13.007], [9.523, 10.475, 11.255], [0.963, 5.018, 11.766], [1.922, 3.193, 11.091], [9.459, 6.768, 11.603], [1.914, 6.847, 11.373], [7.915, 8.592, 10.855], [1.277, 11.946, 11.129], [3.399, 5.397, 10.95], [0.941, 8.571, 11.817], [7.869, 11.802, 13.133], [5.188, -2.313, 14.881], [3.676, -1.152, 12.491], [6.313, -0.78, 12.437], [5.425, 2.595, 13.556], [3.089, 3.44, 12.76], [7.082, -3.344, 13.186], [5.676, -3.309, 11.284], [3.616, -3.638, 12.943], [4.09, 10.976, 10.556], [6.433, -5.688, 12.266]], "held_atoms": [0, 1, 2, 3, 4, 5, 6, 7, 8, 9, 10, 11, 12, 13, 14, 15, 16, 17, 18, 19, 20, 21, 22, 23, 24, 25, 26, 27, 28, 29, 30, 31, 32, 33, 34, 35, 36, 37, 38, 39, 40, 41, 42, 43, 44, 45, 46, 47, 48], "kicked_atoms": [76, 94], "direction_of_the_kick": [0, 0, 1], "moves_of_over_0.2_Å_by_the_end_of_the_trial_at_20.3_eV": {"O 49": [-0.25, -0.1, -0.08], "O 51": [-0.07, 0.01, 0.38], "Hf 63": [0.07, 0.29, -0.14], "O 64": [-0.29, 0.13, -0.05], "O 66": [0.05, -0.21, 0.31], "O 68": [0.17, -0.41, 0.18], "O 73": [0.1, 0.22, 0.23], "Hf 75": [0.02, -0.16, 0.29], "Hf 76": [5.36, -0.47, 6.78], "Hf 77": [-0.02, 0.27, 0.02], "Hf 78": [-0.93, 1.11, 0.98], "O 82": [1.92, -0.49, 7.49], "O 84": [1.7, -1.89, 0.98], "F 86": [-0.13, 0.17, 0.18], "F 88": [-0.29, -0.15, 0.21], "F 89": [-0.92, 2.47, 0.27], "F 90": [-0.71, 0.72, 0.14], "F 91": [-0.37, -0.42, 0.66], "F 92": [0.2, 2.59, -0.81], "F 93": [0.3, -0.03, 0.04], "F 94": [7.42, -1.0, 5.98], "F 95": [-1.58, 0.8, 4.1], "F 96": [-0.13, 0.8, -0.19], "F 97": [-0.04, 0.21, 0.06], "F 98": [5.96, 1.22, 4.15]}}, "run_times": ["r²SCAN relaxation in VASP (99 atoms): 951 s on 16 vCPUs (AMD EPYC).", "single point in VASP (r²SCAN), 8 runs (95 to 99 atoms): 126 to 1,531 s each on 16 vCPUs (AMD EPYC, Intel Xeon).", "single points of a free atom or molecule in VASP, in several spin states (r²SCAN), 5 runs (2 to 4 atoms): 101 to 173 s each on 16 vCPUs (AMD EPYC, Intel Xeon).", "a leg of a r²SCAN trajectory in VASP, 29 runs (99 atoms): 1,575 to 5,652 s each on 16 vCPUs (AMD EPYC, Intel Xeon).", "single points in VASP (r²SCAN, r²SCAN+rVV10, PBEsol, RPBE), 2 runs (97 to 99 atoms): 639 to 1,154 s each on 16 vCPUs (AMD EPYC).", "single points of a free atom or molecule in VASP, in several spin states (r²SCAN, r²SCAN+rVV10, PBEsol, RPBE) (2 atoms): 193 s on 16 vCPUs (AMD EPYC).", "r²SCAN single point in VASP, with Bader's charges by critic2 (99 atoms): 226 s on 16 vCPUs (AMD EPYC).", "single points in VASP (r²SCAN, HSE06), 2 runs (97 to 99 atoms): 1,128 to 3,598 s each on 16 vCPUs (AMD EPYC, Intel Xeon).", "single points of a free atom or molecule in VASP, in several spin states (r²SCAN, HSE06) (2 atoms): 225 s on 16 vCPUs (AMD EPYC)."]}